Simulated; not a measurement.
{"formula": "Ag2NiF5", "space_group": "Pbam", "property": "magnetic ground state among collinear orders", "method": {"name": "r²SCAN+U (U = 2.4 eV on Ni)", "program": "dft", "known_error": "On oxides and halides with a U in our tests, it told rightly whether a magnet has a net moment or is an antiferromagnet in 158 of 184, missed measured ordered moments by 0.3 μB on average, and gave an order to 10 of 11 that really have none. Its competing phases and elements may have used one too. Put on one zero, their energies agreed within 0.13 meV per atom in nine of ten, but about one magnetic run in fifty ended in another state."}, "notes": ["The moments are spins alone, and a site's is that within a sphere whose radius is about 0.4 of its atom's shortest bond.", "A label such as F1 counts that element's sites, in the structure's order."], "caution": "Some of these results are doubtful; see the notes after them.", "values": {"magnetic_order": "ferromagnetic", "kind_of_order_is_decided_in_this_method": true, "net_moment_μB_per_formula_unit": 3.0, "magnetisation_T": 0.36, "site_moments_μB": {"Ag": 0.32, "Ni": 1.76, "F1": 0.19, "F2": 0.07, "F3": 0.1}, "spin_polarisation_at_fermi_level_percent": -100, "whole_band_gap_of_the_insulating_spin_eV": 2.9, "list_of_orders": [{"order": "parallel spins", "energy_meV_per_magnetic_atom": 0}, {"order": "parallel spins on Ni with Ag opposed", "energy_meV_per_magnetic_atom": 7.7}, {"order": "spins opposed in all of the Ni–Ni pairs at 3.14 Å and none at 5.75 Å", "energy_meV_per_magnetic_atom": 15.9}, {"order": "spins opposed in all of the Ni–Ni pairs at 3.14 Å and all at 5.75 Å", "energy_meV_per_magnetic_atom": 16.6}]}, "structure": {"cell": {"a": 6.487, "b": 9.491, "c": 3.138}, "sites": [["Ag", "4g", -0.0141, 0.3265, 0], ["Ni", "2b", 0, 0, 0.5], ["F", "2d", 0, 0.5, 0.5], ["F", "4g", 0.1572, 0.9193, 0], ["F", "4h", 0.1558, 0.1828, 0.5]], "relaxed_in": "r²SCAN+U (U = 2.4 eV on Ni)", "starting_structure": "a calculated one from the Alexandria database"}, "ground_state": {"method": "r²SCAN+U", "program": "dft", "energy_above_hull_meV_per_atom": 36}, "notes_on_the_results": {"notes": ["By their coarse meshes of k-points, the list's energies can be several meV off.", "The polarisation is averaged over about 0.1 eV, and is negative since it favours the minority spin.", "The pairs that F bridges at over 140° are Ag–F–Ag at 4.55 Å (180°).", "This is the lowest state found from 18 collinear starts. The list's distances and energies, per Ni, are from rougher runs with fewer k-points, on the structure relaxed from parallel spins. With the two compared states relaxed and with the full k-points, the best other state of short period lies 15.4 meV per Ni higher. An order that turns over less often, as with two layers up and two down, lies closer to parallel spins, at +14.6 meV per Ni with the full k-points, but isn't counted as the best other state. The list leaves out further states, from +23 up.", "The electrons with a U may settle in several states, and this is the lowest that a search found in this cell.", "It is a half-metal, with its gap in the majority spin.", "The crystal comes out as a metal with its U, which suits insulators: a U favours moments, and an order of charges or orbitals that would open a gap can be missed."]}}